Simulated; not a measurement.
{"formula": "Nb2NiRuSn2", "space_group": "I-42d", "property": "point defect", "of": {"defect": "N on Sn's site"}, "method": {"name": "r²SCAN supercell at one k-point, searched from several starting structures in PBEsol, corrected for its size, and set against HSE06's band edges", "program": "VASP 6.6.1, with our DFT code for the band edges and the permittivity, and pydefect 0.10.1 for the correction"}, "notes": ["Charges from +1 to −3 were calculated, in a supercell of 60 atoms whose images lie 11.4 Å apart. There, at one mean-value k-point, away from Γ, VASP relaxed 22 defect structures with PBEsol, and then, with r²SCAN, the best at each charge that the defect held. A relaxation stops, often at its first step in the second functional, once it is predicted to gain under 4 meV more in the first or 8 meV in the second, and that gain is counted. One that runs out of steps may have up to 50 meV left. The size correction (after Kumagai and Oba) uses a static permittivity of 35 to 36 by axis.", "This method has missed carriers that trap themselves on low-spin Co in its oxides, so it may miss one on Ni and Ru here, and a level near a band edge may in truth be deeper.", "N₂ is taken as no richer than at 1000 K and 1 bar, and all else is at 0 K.", "Only the nearest neighbours are listed, so longer bonds may be left out.", "The remaining notes are on the crystal's structure and ground state.", "In an intermetallic compound, boride, carbide or silicide of a transition metal, the gap in r²SCAN can be too wide as well as too narrow."], "caution": "Some of these results are doubtful; see the notes after them.", "structure": {"cell": {"a": 6.085, "c": 12.134}, "sites": [["Nb", "8d", 0.2532, 0.25, 0.125], ["Ni", "4a", 0, 0, 0], ["Ru", "4b", 0, 0, 0.5], ["Sn", "8d", 0.7626, 0.25, 0.125]], "relaxed_in": "r²SCAN", "starting_structure": "a calculated one from the Open Quantum Materials Database"}, "values": {"host_band_gap_eV": 0.57, "stable_charges": [1, 0], "further_charges_may_be_stable": true, "transition_levels": [{"charges": "+1/0", "above_valence_band_eV": 0.37, "below_conduction_band_eV": 0.2}], "formation_energy_with_fermi_level_at_valence_band_top_eV": {"+1": 5.64, "0": 6.01, "-3": 7.81}, "formation_energy_with_fermi_level_in_mid_gap_eV": 5.93, "growth_for_these_energies": {"favours_the_defect": "most", "chemical_potentials_from_elements_at_0_K_eV": {"N": -2.18, "Sn": -0.24}, "in_equilibrium_with": ["solid Nb₂Ru₃Sn₂ from OQMD", "solid Nb₂N from the Materials Project", "solid NbNi₃ from the Materials Project", "solid Ni₆Sn₅ from our own calculations"]}, "unpaired_electrons": {"+1": 0, "0": 1}}, "ground_state": {"method": "r²SCAN", "program": "our DFT code", "energy_above_hull_meV_per_atom": 0, "magnetic_order": "none"}, "notes_on_the_results": {"notes": ["Aligned by the mean electrostatic potential, HSE06's valence-band top lies 0.32 eV below r²SCAN's, and its conduction-band bottom 0.09 eV below r²SCAN's, whose gap is 0.34 eV with the supercell's settings. These values leave out spin–orbit coupling, which hardly changes the ground state's gap. Unless it is said below, a deep level stays put while those edges move, so its depth changes by that edge's shift.", "At a charge of 0 the electron has a wide orbital made of the band's own states, so that electron's energy is counted from the conduction-band bottom, and moves with it from r²SCAN to HSE06.", "At a charge of +1, it has 1 Ni at 1.84 Å and 2 Nb at 2.04 Å, where Sn had 2 Ni at 2.59 Å, 2 Ru at 2.68 Å and 6 Nb at 2.99 to 3.10 Å (of which 4 Nb are now 3.45 to 4.35 Å away, 1 Ni is now 4.01 Å away and 2 Ru are now 2.90 to 3.08 Å away), and lies 1.6 Å off the site. At a charge of 0, with one unpaired electron and 51% of the atoms' spin on six Nb and one N, it has 1 Ni at 1.86 Å and 2 Nb at 2.03 Å, where Sn had 2 Ni at 2.59 Å, 2 Ru at 2.68 Å and 6 Nb at 2.99 to 3.10 Å (of which 4 Nb are now 3.44 to 4.35 Å away, 1 Ni is now 4.04 Å away and 2 Ru are now 2.93 to 3.05 Å away), and lies 1.6 Å off the site.", "At a charge of −3 it or the atoms near it can rearrange, but the best such structure that was found misses being stable by 0.09 eV where it comes nearest: it has 1 Ni at 1.90 Å and 3 Nb at 2.00 to 3.28 Å, where Sn had 2 Ni at 2.59 Å, 2 Ru at 2.68 Å and 6 Nb at 2.99 to 3.10 Å (of which 3 Nb are now 3.60 to 4.33 Å away, 1 Ni is now 4.14 Å away and 2 Ru are now 3.03 to 3.09 Å away), and lies 1.7 Å off the site.", "The following capture's numbers are only for information, and aren't settled, since a carrier has a wide orbital, which so small a cell confines. At a charge of 0 the defect can capture a hole from the valence-band top, which frees 0.37 eV. The atoms then move, by 1.1 amu^½ Å in mass-weighted distance, and give 0.06 eV to phonons, so the emission peaks at 0.32 eV. They relax too little within the cell for the phonons' energy to be told from noise, but by a classical estimate the band is 0.13 eV wide at half its height at 300 K. As it came, that energy is 31 meV, for a Huang–Rhys factor of 1.8, which is only for information. The two states' parabolas cross 0.44 eV up, which is the classical barrier to capture without light. Any error in HSE06's gap passes into these energies.", "These further numbers aren't settled. A state at a charge of −1 isn't counted, since a carrier is too loosely held for this method to be trusted on its energy. If it is counted, then by r²SCAN's own states, at +1, 0, −1, −2 and −3, (0/−1) lies 0.11 eV below the conduction-band bottom. A carrier in a wide orbital is counted from its band edge there, and moves with it from r²SCAN to HSE06. The energy of so spread an electron depends on the cell. At its one k-point, the perfect crystal's lowest empty level lies 0.10 eV above the conduction-band bottom.", "With the Fermi level at the valence-band top, the formation energy is 7.18 eV at a charge of −2. By these runs that charge is never stable, and in a larger cell the defect may not keep it."], "on_the_method": {"known_error": "Twenty donors' levels were 0.15 eV from measured ones on average, but the seven deeper than 0.1 eV were 0.4 off and the worst 1.4; formation energies were 0.5 eV off for Schottky and Frenkel pairs, nearly all in halides, and a like calculation of neutral oxygen vacancies was 0.8 eV off."}}, "run_times": {"this_property": ["Our DFT code, r²SCAN single point (12 atoms, 75 k-points): 10 s on 4 vCPUs (AMD EPYC).", "Our DFT code, HSE06 single point with band energies (12 atoms, 75 k-points, bands at 5 k-points): 2.4 min on 16 vCPUs (AMD EPYC).", "Our DFT code, r²SCAN single point with band energies (12 atoms, 75 k-points, bands at 4 k-points): 8 s on 4 vCPUs (AMD EPYC).", "Our DFT code, r²SCAN DFPT Γ-point phonons, permittivity and Born charges with their ground state (12 atoms, 200 k-points, further k-points of its own for the field's response): 2.6 min on 16 vCPUs (AMD EPYC).", "pydefect, finite-size charge corrections, 26 runs: 2 to 4 s each on 4 vCPUs (AMD EPYC), summing to 67 s.", "Its runs, timed or not, include those on the perfect crystal, and any on an element, but not those behind its hull of competing phases."]}}